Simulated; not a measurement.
{"formula": "BaTbMn2O6", "space_group": "P2_1/c", "property": "orbital make-up of the electronic states", "method": {"name": "r²SCAN+U (U = 1.7 eV on Mn), with Löwdin's projections of the states", "program": "our DFT code", "known_error": "In our tests on eleven compounds of Cr to Ni, VASP's U, which acts on other orbitals than our DFT code's, gave the d states 1 to 9 points more of the valence edge, in one made the lowest empty state another band's, and moved the d states' centre up by up to 0.4 eV and the anion's p down by up to 0.6 in the five where those were compared, while another choice of orbitals often changes a share by 10 to 60% of itself."}, "notes": ["Our DFT code projects the states on free atoms' orbitals, made orthogonal by Löwdin's method, and our own script averages over energy, so counts and shares are approximate.", "A shell's centre is the mean energy of the middle 80% of its filled states, over all its element's atoms, and its marks are the means around their 10% and 90% points. Its count includes its share of the bonds, so a formally empty shell has one too.", "What a shell has below the lowest energy that is counted, as in the 2s bands of N, O and F, is left out, so its count can be short.", "Energies are from the Fermi level, and states are counted down to −12 eV, or −17 for Ba 5p. A shell may have gaps between its marks, so its centre is a mean and needn't be a level. Weight in a distant band can pull a mark far out, and the centre too.", "The U lowers the filled states of the shell that it acts on and raises the empty ones, so these figures depend on its size.", "Densities of states are of both spins, and are converged to about 5%, except beside narrow peaks and in dips. Those at the Fermi level are averaged over about 0.1 eV, so beside a steep edge they take in its tail.", "The rest of the states lies in shells that aren't named, such as most elements' outer s, or in no orbital, as between the atoms. Most metals' empty p shells aren't projected on, so their neighbours' counts and shares take in part of that weight.", "The empty d shell of Ba is projected on for the shares, and not for the counts.", "The d shells of Ba and Tb are wide enough to take in part of the neighbours' states, so their weight in the filled states and at the Fermi level can be too high.", "These states are calculated without spin–orbit coupling, which would split Ba 5p.", "The remaining notes are on the crystal's structure and ground state.", "Tb is calculated as trivalent, with its 4f electrons held in the core, so their moment and levels are left out. Its PAW file is pslibrary's, regenerated with an added f projector that was set by agreement with VASP.", "r²SCAN+U can choose the wrong magnetic order, or give one to a crystal that really has none."], "caution": "The crystal's structure or ground state is in some doubt; see the notes after the results.", "values": {"filled_shells": {"Ba 5p": {"electrons_per_atom": 5.9, "centre_eV": -11.16, "lower_mark_eV": -11.5, "upper_mark_eV": -8.9}, "Tb 5d": {"electrons_per_atom": 1.1, "centre_eV": -3.82, "lower_mark_eV": -6.2, "upper_mark_eV": -1.9}, "Mn 3d": {"electrons_per_atom": 4.9, "centre_eV": -4.41, "lower_mark_eV": -6.3, "upper_mark_eV": -1.5}, "O 2p": {"electrons_per_atom": 5.1, "centre_eV": -3.41, "lower_mark_eV": -6.0, "upper_mark_eV": -1.6}}, "states_at_the_fermi_level_per_eV_per_atom": 0.12, "mean_states_per_eV_per_atom_in_ranges_from_the_fermi_level": {"−1.5 to 0 eV": 0.2, "−0.3 to 0 eV": 0.14, "0 to 0.3 eV": 0.089, "0 to 1.5 eV": 0.096}, "shares_at_the_fermi_level_percent": {"Mn 3d": 53, "O 2p": 38, "Tb 5d": 1, "the rest": 8}, "states_at_the_fermi_level_per_eV_per_atom_of_its_element": {"Ba 5d": 0.003, "Tb 5d": 0.01, "Mn 3d": 0.32, "O 2p": 0.076}}, "structure": {"cell": {"a": 7.714, "b": 10.994, "c": 5.489, "beta": 90.41}, "sites": [["Ba", "4e", 0.0056, 0.1237, 0.2468], ["Tb", "4e", 0.4923, 0.6177, 0.236], ["Mn", "4e", 0.2574, 0.6244, 0.7522], ["Mn", "4e", 0.2583, 0.1256, 0.7458], ["O", "4e", 0.0001, 0.1343, 0.7558], ["O", "4e", 0.2461, 0.5149, 0.0285], ["O", "4e", 0.2794, 0.0131, 0.0235], ["O", "4e", 0.2944, 0.2394, 0.4626], ["O", "4e", 0.2971, 0.7349, 0.484], ["O", "4e", 0.4998, 0.5975, 0.7978]], "relaxed_in": "r²SCAN+U (U = 1.7 eV on Mn)", "starting_structure": "a calculated one from the Materials Project"}, "ground_state": {"method": "r²SCAN+U", "program": "our DFT code", "energy_above_hull_meV_per_atom": 51, "magnetic_order_without_4f_moments": "ferromagnetic"}, "notes_on_the_results": {"notes": ["Within 1.5 eV of the Fermi level the density of states, per eV and atom and averaged over about 0.1 eV, is highest (1.02) at the lower end of that range. Within 1.5 eV of the Fermi level it is lowest (0.022) at −1.05 eV.", "The remaining notes are on the crystal's structure and ground state.", "The crystal's relaxation began in space group P-1 with 40 atoms in the primitive cell, and ended within 0.03 Å of the higher symmetry of space group P2_1/c.", "The gap depends on the magnetic order: on the k-points of the final runs in r²SCAN+U, an order with opposed spins at +16.9 meV per Mn has a gap of about 0.4 eV, where the given order has none.", "The electrons with a U may settle in several states, and this is the lowest that a search found in this cell.", "The crystal comes out as a metal with its U, which suits insulators: a U favours moments, and an order of charges or orbitals that would open a gap can be missed."]}, "run_times": {"this_property": ["Our DFT code, r²SCAN+U single point with density of states, 2 runs (40 atoms, 140 k-points, 648-point k-mesh for the density of states, spin-polarised): 6.9 to 21 min each on 16 vCPUs.", "Of these, the runs added for the analysis of the shells (methods run: r²SCAN+U) used 1.8 vCPU-hours.", "Of these, the runs added for the analysis of the Fermi level (methods run: r²SCAN+U) used 5.7 vCPU-hours.", "A calculation may also rest on runs that weren't added for it."]}}